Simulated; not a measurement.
{"formula": "Sm3OSF5", "space_group": "Pm", "property": "refractive index and optical absorption", "method": {"name": "r²SCAN by independent particles, moved to HSE06's gap, without excitons, local fields, phonons or spin–orbit coupling", "program": "our DFT code", "known_error": "We have no test with 4f electrons held in the core, and in our tests on 54 other crystals with direct gaps over 1.2 eV, it missed the refractive index measured below the gap by 3% on average."}, "notes": ["The 4f electrons of Sm are held in the core, so every transition from or to them is missing, and the real crystal can absorb light below these onsets.", "The remaining notes are on the crystal's structure and ground state.", "Sm is calculated as trivalent, with its 4f electrons held in the core, so their moment and levels are left out. Its PAW file is pslibrary's, regenerated with an added f projector that was set by agreement with VASP.", "Sm's empty 4f level may really lie below the conduction band, and narrow the gap.", "The gap in r²SCAN is usually too narrow, unless a real 4f level lies inside it."], "values": {"refractive_index_at_long_wavelengths": 1.88, "electronic_permittivity": 3.54, "refractive_index_at_589_nm": 1.92, "refractive_index_at_589_nm_by_polarisation": {"at 59° from c": 1.88, "at 30° from a": 1.9, "along b": 1.97}, "birefringence_at_long_wavelengths": 0.073, "birefringence_at_589_nm": 0.084, "abbe_number": 36, "onset_of_direct_absorption_at_1_per_μm_eV": 5.01, "onset_above_band_gap_eV": 0.31, "onset_of_direct_absorption_at_10_per_μm_eV": 5.18, "direct_absorption_at_589_nm_per_μm": 0, "efficiency_of_an_ideal_solar_cell_0.5_μm_thick_by_direct_absorption_percent": 0.0}, "structure": {"cell": {"a": 9.522, "b": 3.759, "c": 9.571, "beta": 119.61}, "sites": [["Sm", "1a", 0, 0, 0], ["Sm", "1a", 0.1679, 0, 0.6871], ["Sm", "1a", 0.4539, 0, 0.1413], ["Sm", "1b", 0.2737, 0.5, 0.3771], ["Sm", "1b", 0.574, 0.5, 0.8697], ["Sm", "1b", 0.7475, 0.5, 0.5589], ["O", "1a", 0.2526, 0, 0.2209], ["O", "1a", 0.4335, 0, 0.8858], ["S", "1a", 0.5406, 0, 0.6056], ["S", "1b", 0.196, 0.5, 0.9344], ["F", "1a", 0.1442, 0, 0.4343], ["F", "1a", 0.7115, 0, 0.3935], ["F", "1a", 0.7561, 0, 0.9991], ["F", "1a", 0.9166, 0, 0.7066], ["F", "1b", 0.0136, 0.5, 0.1536], ["F", "1b", 0.2996, 0.5, 0.6466], ["F", "1b", 0.4925, 0.5, 0.3205], ["F", "1b", 0.5977, 0.5, 0.1244], ["F", "1b", 0.8242, 0.5, 0.8407], ["F", "1b", 0.9911, 0.5, 0.5575]], "relaxed_in": "r²SCAN", "starting_structure": "a calculated one from the Materials Project"}, "ground_state": {"method": "r²SCAN", "program": "our DFT code", "energy_above_hull_meV_per_atom": 0, "magnetic_order_without_4f_moments": "none"}, "notes_on_the_results": {"notes": ["Every transition is moved up by 0.65 eV, which makes the least direct gap 4.70 eV, as in HSE06. That is also its band gap.", "The transition across r²SCAN's least direct gap, at Γ, is forbidden or nearly so: its Kane energy 2|p|²/m is under 0.01 eV. The first transition at that point whose mean Kane energy is 1 eV or more lies 0.35 eV higher.", "Direct absorption that is under 1 per μm, but can still matter in a thick piece, begins at the least direct gap of 4.70 eV.", "Some polarisation reaches 1 per μm at 4.96 eV, and at 5.57 eV all of them do, a spread of 0.61 eV. The first polarisation lies along b and the last at 60° from c, 90° apart.", "Up to 12 eV, the mean ε₂, smoothed by 0.1 eV, has peaks of 0.67 at 5.2 eV, 0.73 at 5.7 eV and 5.5 at 7.7 eV.", "The onsets share the error of HSE06's gap. In our tests on crystals other than halides to which it gave 4 to 6 eV, HSE06 missed 14 measured band gaps by 0.4 eV on average, nearly always too narrow, and 28 edges of absorption by as much, either way."]}, "run_times": {"this_property": ["Our DFT code, HSE06 single point with band energies (20 atoms, 20 k-points, bands at 5 k-points): 1.9 min on 16 vCPUs (Intel Xeon 6975P-C).", "Our DFT code, r²SCAN single point with independent-particle optics (20 atoms, 72 k-points, 173 bands, k·p interpolation between the k-points): 3.1 min on 4 vCPUs (Intel Xeon).", "Our DFT code, r²SCAN single point with independent-particle optics (20 atoms, 72 k-points, 1 k-point for the optics, 66 empty bands): 1.9 min on 4 vCPUs (Intel Xeon).", "Together these used 51 vCPU-minutes."]}}